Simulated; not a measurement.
{"formula": "CuS3O9", "space_group": "Cc", "property": "band gap", "method": {"name": "HSE06, without phonons or spin–orbit coupling", "program": "dft", "known_error": "In our tests on nine magnetic oxides of copper, HSE06's gap was always wider than the measured one, by 1.4 eV on average."}, "notes": ["Whether the gap is direct is judged in the zone of the magnetic cell, which is twice as large as the crystal's primitive cell and folds its bands.", "Excitations within a partly filled d shell can absorb light far below this gap.", "The remaining notes are on the crystal's structure and ground state.", "r²SCAN binds monovalent Cu in oxides too weakly against divalent Cu and the metal, by about 0.1 eV for each Cu atom in our test against measurement. So it makes Cu₂O unstable against CuO and Cu, though the real one is stable.", "r²SCAN can choose the wrong magnetic order, or give one to a crystal that really has none."], "structure": {"cell": {"a": 13.399, "b": 7.485, "c": 8.819, "beta": 126.75}, "sites": [["Cu", "4a", 0, 0.2422, 0], ["S", "4a", 0.1026, 0.457, 0.8038], ["S", "4a", 0.2379, 0.039, 0.7593], ["S", "4a", 0.364, 0.4897, 0.6234], ["O", "4a", 0.0514, 0.3308, 0.6548], ["O", "4a", 0.0801, 0.3531, 0.251], ["O", "4a", 0.0824, 0.4232, 0.947], ["O", "4a", 0.1643, 0.0405, 0.0726], ["O", "4a", 0.253, 0.4335, 0.9143], ["O", "4a", 0.3202, 0.3352, 0.6608], ["O", "4a", 0.3321, 0.0756, 0.4106], ["O", "4a", 0.3925, 0.3534, 0.2418], ["O", "4a", 0.4629, 0.46, 0.601]], "relaxed_in": "r²SCAN", "starting_structure": "a calculated one from the Alexandria database"}, "values": {"band_gap_eV": 3.93, "gap_type": "indirect, but nearly direct", "least_direct_gap_eV": 3.95, "sizes_of_the_largest_moments_within_atomic_spheres_μB": {"Cu": 0.81}}, "ground_state": {"method": "r²SCAN", "program": "dft", "energy_above_hull_meV_per_atom": 29, "band_gap_eV": 1.4, "magnetic_order": "antiferromagnetic"}, "run_times": {"this_property": ["HSE06 single point with band energies (52 atoms, 12 k-points, bands at 8 k-points, spin-polarised): 4.0 min on 32 vCPUs (AMD EPYC)."]}}